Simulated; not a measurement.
{"formula": "Al5O6(BO3)", "space_group": "Cmc2_1", "property": "Seebeck coefficient against doping and temperature", "of": {"carriers": "holes"}, "method": {"name": "Boltzmann equation at a constant relaxation time, on HSE06's bands with spin–orbit coupling, as our own script fitted them to its levels and r²SCAN's", "program": "The DFT code and BoltzTraP2 26.3.1"}, "notes": ["BoltzTraP2 interpolated the bands from 78 k-points that symmetry leaves distinct, and misses further points near the edges by about 2 meV.", "Each mass is that of one parabolic band with as many holes and the same conductivity or Seebeck coefficient.", "While one sign of carrier conducts, the coefficient depends on how the relaxation time changes with energy, and not on its length. The second set of values has scattering in proportion to the density of states, which in doped crystals missed measurements by more, nearly always falling short, and sometimes had the wrong sign.", "Doping only moves the Fermi level in the static crystal's bands, which is crude at 10²¹ per cm³. Phonon drag and polarons are left out, and whether the crystal can be so doped or so heated isn't calculated.", "The remaining notes are on the crystal's structure and ground state.", "The gap in r²SCAN is typically 20 to 30% too narrow, by our tests."], "caution": "Some of these results are doubtful; see the notes after them.", "values": {"net_doping_per_cm3": [1e+18, 1e+19, 1e+20, 1e+21], "seebeck_coefficient_microvolt_per_K": {"300 K": [771, 572, 373, 170], "600 K": [802, 604, 405, 202], "900 K": [825, 627, 428, 228]}, "seebeck_coefficient_with_scattering_by_density_of_states_microvolt_per_K": {"300 K": [782, 584, 385, 186], "600 K": [808, 610, 411, 207], "900 K": [825, 627, 428, 226]}, "seebeck_coefficient_by_axis_microvolt_per_K": {"a": {"300 K": [730, 531, 332, 130], "600 K": [806, 608, 410, 218], "900 K": [861, 663, 465, 271]}, "b": {"300 K": [747, 549, 351, 154], "600 K": [875, 677, 480, 293], "900 K": [926, 727, 529, 332]}, "c": {"300 K": [779, 580, 381, 176], "600 K": [798, 600, 401, 196], "900 K": [812, 614, 415, 212]}}, "conductivity_over_relaxation_time_1e18_per_ohm_m_s": {"300 K": [0.0027, 0.027, 0.27, 2.7], "600 K": [0.0023, 0.023, 0.23, 2.2], "900 K": [0.0019, 0.019, 0.19, 1.8]}, "conductivity_over_relaxation_time_by_axis_1e18_per_ohm_m_s": {"a": {"300 K": [0.0012, 0.012, 0.11, 0.95], "600 K": [0.00081, 0.0081, 0.08, 0.74], "900 K": [0.00074, 0.0073, 0.073, 0.71]}, "b": {"300 K": [0.00027, 0.0027, 0.027, 0.24], "600 K": [0.00027, 0.0027, 0.027, 0.27], "900 K": [0.00034, 0.0034, 0.034, 0.36]}, "c": {"300 K": [0.0068, 0.068, 0.68, 6.8], "600 K": [0.0058, 0.058, 0.58, 5.5], "900 K": [0.0046, 0.046, 0.46, 4.3]}}, "fermi_level_below_the_valence_band_top_eV": {"300 K": [-0.18, -0.12, -0.06, 0.01], "600 K": [-0.4, -0.28, -0.16, -0.03], "900 K": [-0.63, -0.45, -0.27, -0.08]}, "conductivity_mass_in_electron_masses": {"300 K": [10, 10, 10, 11], "600 K": [12, 12, 12, 13], "900 K": [15, 15, 15, 16]}, "seebeck_mass_in_electron_masses": {"300 K": [8.6, 8.6, 8.5, 7.4], "600 K": [5.5, 5.5, 5.4, 4.9], "900 K": [4.4, 4.4, 4.3, 4.1]}, "highest_power_factor_over_relaxation_time_1e10_W_per_m_K2_s": {"300 K": 7.8, "600 K": 8.9, "900 K": 9.3}, "doping_at_that_power_factor_per_cm3": {"300 K": 8e+20, "600 K": 1e+21, "900 K": 1e+21}, "seebeck_coefficient_at_that_power_factor_microvolt_per_K": {"300 K": 188, "600 K": 202, "900 K": 228}, "gap_of_these_bands_eV": 6.79}, "structure": {"cell": {"a": 5.678, "b": 14.997, "c": 7.698}, "sites": [["Al", "4a", 0, 0.0563, 0.0001], ["Al", "4a", 0, 0.2031, 0.3508], ["Al", "4a", 0, 0.2444, 0], ["Al", "8b", 0.248, 0.116, 0.6844], ["B", "4a", 0, 0.4847, 0.4623], ["O", "4a", 0, 0.0456, 0.6115], ["O", "4a", 0, 0.1478, 0.1473], ["O", "4a", 0, 0.1695, 0.8161], ["O", "4a", 0, 0.3088, 0.2489], ["O", "4a", 0, 0.4536, 0.0911], ["O", "8b", 0.2104, 0.4523, 0.398], ["O", "8b", 0.2428, 0.1903, 0.4843]], "relaxed_in": "r²SCAN", "starting_structure": "a calculated one from the Materials Project"}, "ground_state": {"method": "r²SCAN", "program": "dft", "energy_above_hull_meV_per_atom": 0, "magnetic_order": "none"}, "notes_on_the_results": {"notes": ["The holes are so heavy that they may hop rather than move in bands, which the calculation assumes.", "The bands are r²SCAN's, corrected by a fit to HSE06's own levels at 38 k-points. Near the edges the fit misses a point that is left out of it by about 1 meV, on average.", "The bands have a gap of 6.79 eV, against a gap of 5.63 eV in r²SCAN with spin–orbit coupling.", "Within 0.3 eV of their top, the valence bands have maxima at the zone-boundary point k = (0.5, 0.5, 0) (one valley), at the zone-boundary point k = (0.5, 0.5, 0.5) (one valley, 0.13 eV lower), at the zone-boundary point k = (0.5, 0.5, 0) (one valley, 0.15 eV lower) and at a point near k = (0.53, 0, 0) (2 valleys, 0.23 eV lower). Here k is in the reciprocal axes of the conventional cell. Valleys with a barrier of under 15 meV between them count as one.", "The values without an axis are for grains of all orientations side by side. It can conduct under 5% as well along b as it does at best, so the coefficient there is of little use.", "The highest power factor is sought among the dopings of 10¹⁷ to 10²¹ per cm³ that give the coefficient the carriers' own sign, and leave the Fermi level within 0.5 eV of the gap. At 600 and 900 K it is still rising at one of those limits."], "on_the_method": {"known_error": "In our only tests with gaps over 1 eV in r²SCAN, on three oxides and TiCoSb, whose gaps reach 2.2 eV, it fell short of all 14 measured coefficients, typically by a third."}}, "run_times": {"this_property": ["r²SCAN+SOC single point with band energies, 4 runs (30 atoms, 36 k-points): from 24 s (bands at 8 k-points) to 68 s (bands at 61 k-points) on 16 vCPUs (AMD EPYC), summing to 2.9 min.", "Gaussian-process model of a hybrid's correction to the bands, 3 runs: 1 to 2 s each on 4 vCPUs (AMD EPYC), summing to 4 s.", "HSE06+SOC single point with band energies, 4 runs (30 atoms, 3×3×3 k-mesh, light settings): from 2.3 min (bands at 6 k-points) to 2.9 min (bands at 9 k-points) on 32 vCPUs (AMD EPYC), summing to 10 min.", "BoltzTraP2, band interpolation and Boltzmann transport (30 atoms, 32 bands, 78 irreducible k-points): 7 s on 4 vCPUs (AMD EPYC).", "BoltzTraP2, band interpolation and search for valleys (30 atoms, 32 bands, 78 irreducible k-points): 2 s on 4 vCPUs (AMD EPYC).", "Together these used 6.3 vCPU-hours."]}}